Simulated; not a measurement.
{"material": "amorphous Al₃₅Si₂₈B₁₉Zr₁₈ oxynitride with 45% N", "family": "silicate glasses and oxynitrides", "design": {"base": "Al", "second": "Si", "second_percent": 28, "third": "Zr", "third_percent": 18, "fourth": "B", "fourth_percent": 19, "nitrogen": 45}, "nominal_atomic_percent": {"Al": 14.51, "B": 7.88, "N": 26.35, "O": 32.2, "Si": 11.61, "Zr": 7.46}, "method": "One cell of this glass, which learned potentials quenched from the melt and DFT then relaxed. One cell's values scatter about the glass's. Springs kept the hot anions from pairing. So fast a quench leaves more disorder than a real glass has, and the composition may really crystallise or unmix. VASP then calculated the cells in r²SCAN+rVV10 at one k-point, without spin. A cell counts as relaxed if no force is over 0.15 eV/Å. A learned potential proposes how the ions follow a strain or a field, and directions in which it slides are pinned. That can leave one cell's modulus a fifth too high. The moduli are Voigt's averages, an upper bound. Neighbours are counted within 1.32 times the cation's usual distance to its three nearest anions, and their means are over the cations. The mean bond length averages each kind of bond's median. The formation energy is from the elements' crystals and molecules, whose runs had their own cutoff and k-meshes, with no correction. The electrons' responses are plain r²SCAN's. The spectrum is of independent electrons on a finer mesh, with the empty bands raised by HSE06's shift. Tauc's line is fitted where α is 30,000 to 200,000 per cm, and no gap is given where it ends well below the cells' lowest transitions. The index is at 633 nm, from ε∞ in a finite field, with that spectrum's dispersion.", "check_against_measurements": {"summary": "Against measurements on dense films and bulk glasses of oxides and oxynitrides, this method's mean error, and its root-mean-square error in a change, were: density 1% low and 5% (45 cases); Young's modulus 18% low and 21% (29 cases); index 1% high and 3% (34 cases); dielectric constant κ 3% low and 37% (76 cases); Tauc gap 13% low and 23% (31 cases, and 1 with no value). Over amorphous materials of all sorts, they were 1% high and 2% for 50 bond lengths, and 1% high and 13% for 53 coordination numbers. No formation energy or thermal conductivity was compared.", "properties": {"density": {"bar": "met", "least_change_taken_as_resolved": "12%"}, "Young's modulus": {"bar": "missed, with an error in a change of 21% (23% among films), against a bar of 11% and 64% for predicting no change", "least_change_taken_as_resolved": "26%"}, "refractive index": {"bar": "missed, with an error in a change of 4.1% among films, against a bar of 3.5% and 19% for predicting no change", "least_change_taken_as_resolved": "7%"}, "dielectric constant κ": {"bar": "missed, with an error in a change of 37% (45% among films), against a bar of 15% and 90% for predicting no change", "least_change_taken_as_resolved": "45%"}, "Tauc gap": {"bar": "missed, with an error in a change of 23%, against a bar of 9% and 39% for predicting no change", "least_change_taken_as_resolved": "26%"}, "mean bond length": {"bar": "missed, with an error in a change of 2.7% among films, against a bar of 2% and 22% for predicting no change", "least_change_taken_as_resolved": "4%"}, "mean coordination number": {"bar": "missed, with an error in a change of 13% (15% among films), against a bar of 10% and 69% for predicting no change", "least_change_taken_as_resolved": "17%"}}}, "caution": "Some of these results are doubtful; see the notes after them.", "atoms_in_the_cell": {"Al": 14, "B": 8, "N": 26, "O": 32, "Si": 12, "Zr": 7}, "density_g_per_cm3": 3.275, "youngs_modulus_gpa": 136.954, "mean_coordination": 4.049, "mean_bond_length_angstrom": 1.797, "formation_energy_ev_per_atom": -2.2, "bulk_modulus_gpa": 111.825, "shear_modulus_gpa": 52.842, "failures": [], "structure_from_the_learned_potential": {"cubic_cell_side_angstrom": 10.549, "positions_angstrom": {"Al": [[7.416, 7.715, 10.322], [5.559, 1.698, 1.257], [1.859, 9.155, 0.487], [6.913, 2.072, 7.722], [7.087, 4.587, 1.696], [3.859, 1.431, 3.289], [3.634, 3.51, 1.552], [10.065, 2.43, 6.837], [3.577, 8.557, 2.913], [7.999, 7.399, 3.198], [6.847, 1.571, 4.452], [0.282, 0.435, 2.495], [9.159, 0.461, 4.86], [1.699, 3.919, 8.484]], "B": [[6.983, 9.162, 5.113], [1.52, 5.266, 0.412], [9.752, 9.569, 10.174], [2.419, 1.02, 1.003], [4.221, 2.566, 8.561], [7.342, 0.068, 9.813], [5.63, 6.495, 3.474], [4.585, 8.018, 0.281]], "N": [[3.692, 1.585, 1.379], [5.481, 3.608, 1.122], [0.669, 2.455, 8.176], [8.247, 9.436, 10.277], [6.826, 6.055, 2.741], [0.994, 6.353, 1.214], [9.112, 0.635, 1.83], [8.426, 3.164, 7.459], [0.029, 8.731, 0.405], [9.236, 5.745, 7.527], [7.527, 0.51, 8.477], [7.711, 7.962, 4.944], [0.793, 4.877, 9.778], [3.992, 4.096, 6.111], [0.955, 5.062, 3.797], [4.318, 6.7, 7.181], [6.683, 0.498, 0.485], [5.611, 2.697, 8.91], [2.56, 9.249, 6.312], [10.192, 0.059, 9.238], [8.564, 3.597, 2.108], [6.031, 1.9, 6.024], [8.812, 6.525, 0.052], [6.632, 5.423, 6.777], [1.838, 10.484, 1.759], [1.945, 7.788, 3.486]], "O": [[9.774, 2.507, 10.439], [9.81, 7.117, 2.698], [4.22, 7.609, 9.536], [7.771, 8.879, 2.297], [5.717, 1.57, 3.106], [6.691, 7.451, 8.66], [2.385, 9.417, 9.406], [1.001, 7.185, 8.112], [7.508, 10.39, 4.646], [5.856, 9.257, 5.896], [3.236, 3.227, 3.275], [9.568, 0.661, 6.589], [1.336, 4.891, 6.891], [5.869, 7.964, 0.589], [8.555, 2.045, 4.456], [0.23, 2.274, 2.495], [3.525, 8.438, 1.094], [1.699, 1.568, 10.499], [0.107, 7.108, 5.724], [3.504, 1.66, 5.104], [0.428, 2.801, 5.316], [8.938, 8.882, 7.496], [8.646, 4.743, 5.124], [5.088, 5.744, 4.512], [2.654, 4.69, 0.864], [5.245, 5.359, 9.537], [0.011, 10.264, 4.139], [7.434, 4.298, 10.324], [5.008, 7.686, 3.26], [3.855, 10.146, 3.788], [3.285, 3.411, 8.998], [3.909, 1.64, 7.505]], "Si": [[5.871, 3.958, 10.01], [10.082, 7.191, 0.918], [0.311, 6.176, 7.057], [4.481, 2.521, 6.181], [7.896, 10.135, 1.348], [5.02, 5.503, 6.12], [5.231, 6.639, 8.584], [9.031, 10.411, 7.971], [8.107, 4.606, 6.649], [9.406, 2.292, 1.49], [0.966, 6.489, 2.92], [0.378, 1.583, 9.555]], "Zr": [[7.867, 7.314, 6.874], [9.745, 3.789, 3.813], [4.171, 10.31, 5.816], [2.165, 3.892, 4.92], [2.716, 8.096, 8.051], [9.321, 4.722, 9.507], [1.073, 8.686, 5.037]]}}, "structure_relaxed_by_dft": {"cubic_cell_side_angstrom": 10.55, "positions_angstrom": {"Al": [[7.415, 7.701, 10.326], [5.569, 1.702, 1.262], [1.866, 9.151, 0.52], [6.917, 2.078, 7.722], [7.099, 4.594, 1.683], [3.851, 1.41, 3.28], [3.64, 3.514, 1.553], [10.063, 2.435, 6.827], [3.592, 8.543, 2.937], [8.022, 7.395, 3.202], [6.845, 1.582, 4.445], [0.287, 0.443, 2.506], [9.15, 0.462, 4.861], [1.694, 3.925, 8.476]], "B": [[6.986, 9.165, 5.112], [1.532, 5.274, 0.413], [9.759, 9.565, 10.165], [2.429, 1.027, 1.0], [4.218, 2.568, 8.557], [7.33, 0.059, 9.805], [5.649, 6.489, 3.477], [4.583, 8.013, 0.293]], "N": [[3.708, 1.587, 1.359], [5.489, 3.614, 1.12], [0.664, 2.46, 8.171], [8.248, 9.423, 10.269], [6.845, 6.047, 2.751], [1.008, 6.363, 1.214], [9.123, 0.628, 1.808], [8.434, 3.18, 7.472], [0.035, 8.744, 0.416], [9.222, 5.758, 7.523], [7.51, 0.503, 8.469], [7.713, 7.965, 4.939], [0.792, 4.885, 9.783], [3.985, 4.094, 6.111], [0.96, 5.063, 3.804], [4.304, 6.7, 7.183], [6.683, 0.493, 0.485], [5.61, 2.709, 8.902], [2.574, 9.238, 6.324], [10.187, 0.055, 9.225], [8.571, 3.599, 2.091], [6.047, 1.916, 6.029], [8.816, 6.514, 0.06], [6.614, 5.423, 6.789], [1.849, 10.501, 1.776], [1.957, 7.79, 3.498]], "O": [[9.771, 2.507, 10.425], [9.825, 7.11, 2.704], [4.21, 7.613, 9.545], [7.794, 8.871, 2.297], [5.714, 1.576, 3.105], [6.675, 7.467, 8.666], [2.396, 9.431, 9.441], [0.975, 7.206, 8.12], [7.495, 10.402, 4.647], [5.877, 9.238, 5.937], [3.217, 3.205, 3.263], [9.542, 0.677, 6.591], [1.32, 4.904, 6.905], [5.871, 7.959, 0.593], [8.558, 2.051, 4.449], [0.226, 2.281, 2.489], [3.525, 8.424, 1.117], [1.687, 1.57, 10.505], [0.118, 7.106, 5.704], [3.52, 1.646, 5.093], [0.423, 2.803, 5.31], [8.938, 8.88, 7.492], [8.637, 4.743, 5.125], [5.083, 5.736, 4.509], [2.673, 4.701, 0.859], [5.249, 5.37, 9.549], [0.01, 10.28, 4.146], [7.439, 4.305, 10.315], [5.032, 7.686, 3.268], [3.864, 10.134, 3.795], [3.277, 3.413, 8.986], [3.909, 1.636, 7.494]], "Si": [[5.867, 3.961, 10.011], [10.092, 7.195, 0.912], [0.289, 6.193, 7.057], [4.489, 2.52, 6.167], [7.905, 10.123, 1.336], [5.008, 5.502, 6.12], [5.22, 6.642, 8.585], [9.017, 10.412, 7.966], [8.098, 4.616, 6.653], [9.407, 2.286, 1.479], [0.971, 6.496, 2.926], [0.383, 1.574, 9.544]], "Zr": [[7.838, 7.329, 6.873], [9.737, 3.798, 3.807], [4.181, 10.3, 5.829], [2.159, 3.884, 4.919], [2.695, 8.105, 8.079], [9.331, 4.692, 9.501], [1.08, 8.7, 5.044]]}}, "notes_on_the_results": {"known_limit": "Over the 6 cells of amorphous Al₃₅Si₂₈B₁₉Zr₁₈ oxynitride with 45% N, 4 of the 47 B atoms have only two neighbours. The learned potential's fast quench often leaves such atoms, so boron's coordination here, and the properties that depend on it, needn't be a real glass's."}, "run_times": ["melt and quench on the learned potential PET-MAD-S 1.6 (with VASP's single points, to correct its pressure), 6 runs (99 to 101 atoms): 5,174 to 5,869 s each on 4 vCPUs (AMD EPYC).", "r²SCAN+rVV10 relaxation in VASP, 6 runs (99 to 101 atoms): 263 to 433 s each on 16 vCPUs (AMD EPYC).", "r²SCAN response to a field in VASP, 4 runs (99 to 101 atoms): 1,044 to 1,193 s each on 16 vCPUs (AMD EPYC).", "r²SCAN+rVV10 force constants in VASP, 4 runs (99 to 101 atoms): 344 to 571 s each on 16 vCPUs (AMD EPYC, Intel Xeon).", "r²SCAN+rVV10 elastic constants in VASP, 6 runs (99 to 101 atoms): 516 to 1,030 s each on 16 vCPUs (AMD EPYC, Intel Xeon).", "HSE06 levels in VASP, 4 runs (99 to 101 atoms): 144 to 157 s each on 16 vCPUs (AMD EPYC).", "r²SCAN optical spectrum in VASP, 4 runs (99 to 101 atoms): 405 to 787 s each on 16 vCPUs (AMD EPYC, Intel Xeon)."]}